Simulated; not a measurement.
{"formula": "Dy6Co2Ga", "space_group": "Immm", "property": "magnetic moments under pressure", "method": {"name": "r²SCAN, from cells of slightly less and more volume with the shape and atoms relaxed, at 0 K", "program": "our DFT code", "known_error": "In our tests of r²SCAN on three strongly magnetic metals, the net moment's fall with pressure was within 12% of the measured one in two of them, but three times too small in YFe₂, and in 29 crystals whose d ln m/d ln V was 1 or more, another meta-GGA found no magnetic order in half, and typically differed by a factor of two in the rest; none of those tests used our PAW files with 4f in the core."}, "notes": ["The remaining notes are on the crystal's structure and ground state.", "Dy is calculated as trivalent, with its 4f electrons held in the core, so their moment and levels are left out. Its PAW file is pslibrary's, regenerated with an added f projector that was set by agreement with VASP.", "r²SCAN puts the magnetic metals Cr, Fe and Co too low in energy beside many of their compounds, so one that has been made can seem unstable, most of all where that element is among its competing phases.", "r²SCAN can give a metal moments that are too large, or that the real one lacks, and can choose the wrong order."], "values": {"log_moment_slope_with_log_volume": 5.98, "hydrostatic_bulk_modulus_GPa": 56.7}, "structure": {"cell": {"a": 9.192, "b": 9.578, "c": 9.776}, "sites": [["Dy", "8l", 0, 0.3044, 0.2391], ["Dy", "8m", 0.1876, 0, 0.1725], ["Dy", "8n", 0.2799, 0.3207, 0], ["Co", "4g", 0, 0.1632, 0], ["Co", "4i", 0, 0, 0.3875], ["Ga", "2b", 0, 0.5, 0.5], ["Ga", "2d", 0.5, 0, 0.5]], "relaxed_in": "r²SCAN", "starting_structure": "a calculated one from the Materials Project"}, "ground_state": {"method": "r²SCAN", "program": "our DFT code", "energy_above_hull_meV_per_atom": 12, "magnetic_order_without_4f_moments": "antiferromagnetic"}, "notes_on_the_results": {"notes": ["With 2% less and more volume (steps of 0.02 in ln V), and the shape and atoms relaxed, in the same magnetic order, the pressure changes by +1.18 and −1.09 GPa, which is a bulk modulus of 56.7 GPa. Each 1% of volume changes a by 0.28%, b by 0.36% and c by 0.35%.", "The integral of the spin density's size, which is 0.38 μB per atom, changes by −12.55% when squeezed and by +11.38% when stretched, so d ln m/d ln V is 5.98."]}, "run_times": {"this_property": ["Our DFT code, r²SCAN relaxation in a fixed cell, 6 runs (36 atoms, 120 k-points, spin-polarised): from 2.8 min (2 steps) to 4.5 min (4 steps) on 16 vCPUs (AMD EPYC), summing to 22 min."]}}